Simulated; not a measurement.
{"formula": "ZnSnP2", "space_group": "I-42d", "property": "lattice thermal conductivity", "of": {"temperature_K": 600}, "method": {"name": "the phonons' Boltzmann equation with three-phonon, four-phonon and isotope scattering, and wave-like tunnelling between branches, on forces from r²SCAN", "program": "The DFT code, phono3py 4.13 and FourPhonon 1.3, with our own scripts for the force constants", "known_error": "In our test of r²SCAN near 300 K on 44 crystals that are bonded in three dimensions, it lay typically 13% above single crystals' measured values and 50% above polycrystals', and one in ten was off by a factor of 2."}, "notes": ["The crystal is taken as perfectly ordered, and any mixing of its elements on one kind of site, as in a solid solution, would usually lower the conductivity, and greatly if their masses differ widely.", "The conductivity is a mean over directions, for the perfect lattice as it is at 0 K, whether or not that survives to this temperature.", "The force constants were fitted to the forces in 140 randomly displaced supercells, with Born charges found by perturbation theory with r²SCAN.", "The strongest bonds set the cubic forces' share, which says little of a loosely held atom.", "The carriers' medians are weighted by the heat that each mode carries, and that of the free path needn't be the product of the other two. These medians follow whichever modes still carry the heat, so more scattering can raise them.", "Branches are counted from the lowest at each wavevector.", "The phonons' mesh has 1,210 wavevectors, and a listed mode's share of the heat is that of all its equivalent wavevectors together. The modes nearest Γ also stand for the longer waves that the mesh misses, so their shares, and those of the lowest frequencies, depend on the mesh. The four-phonon rates are sampled at random, so the lifetime and share of a mode that is scattered mostly that way can be far off.", "Tunnelling between branches is in the conductivity, and is left out of the shares of the heat and of the medians. Tunnelling isn't calculated again for any figure in grains, with one isotope or without four-phonon scattering.", "The grains' walls are taken to scatter every phonon.", "Wavevectors q are in the reciprocal axes of the conventional cell.", "The values leave out spin–orbit coupling.", "The remaining notes are on the crystal's structure and ground state.", "The gap in r²SCAN is typically 20 to 30% too narrow, by our tests."], "values": {"conductivity_W_per_m_K": 16, "conductivity_by_axis_W_per_m_K": {"a": 16, "b": 16, "c": 17}, "isotopically_pure_conductivity_W_per_m_K": 17, "conductivity_in_100_nm_grains_W_per_m_K": 6.9, "lattice_thermal_diffusivity_mm2_per_s": 9.3, "isochoric_heat_capacity_MJ_per_m3_K": 1.78, "heat_carriers": {"median_free_path_nm": 170, "median_speed_km_per_s": 2.7, "median_lifetime_ps": 61, "percent_of_heat_capacity_that_carries_half_the_heat": 1.1}, "frequency_below_which_heat_is_carried_cm-1": {"50%": 52, "90%": 102}, "percent_of_heat_by_frequency_cm-1": {"0 to 20": 5, "20 to 40": 26, "40 to 60": 30, "60 to 80": 20, "80 to 100": 7, "100 to 120": 7, "over 120": 4}, "percent_of_heat_by_branch": {"1": 31, "2": 27, "3": 24, "4": 2, "5": 1, "6": 3, "7 to 24": 12}, "modes_that_carry_the_most_heat": [{"branch": 3, "at": "q = (1/11, 0, 0)", "equivalent_wavevectors": 4, "frequency_cm-1": 27, "speed_km_per_s": 4.9, "lifetime_ps": 270, "percent_of_heat": 5.3}, {"branch": 3, "at": "q = (1/11, 0, 1/5)", "equivalent_wavevectors": 8, "frequency_cm-1": 43, "speed_km_per_s": 5.2, "lifetime_ps": 82, "percent_of_heat": 3.3}, {"branch": 1, "at": "q = (1/11, 0, 1/5)", "equivalent_wavevectors": 8, "frequency_cm-1": 20, "speed_km_per_s": 2.5, "lifetime_ps": 280, "percent_of_heat": 2.6}, {"branch": 3, "at": "q = (1/11, 1/11, 1/5)", "equivalent_wavevectors": 8, "frequency_cm-1": 55, "speed_km_per_s": 5.4, "lifetime_ps": 61, "percent_of_heat": 2.4}, {"branch": 1, "at": "q = (1/11, 0, 0)", "equivalent_wavevectors": 4, "frequency_cm-1": 18, "speed_km_per_s": 3.3, "lifetime_ps": 250, "percent_of_heat": 2.2}, {"branch": 3, "at": "q = (0, 0, 1/5)", "equivalent_wavevectors": 2, "frequency_cm-1": 30, "speed_km_per_s": 5.0, "lifetime_ps": 180, "percent_of_heat": 2.1}, {"branch": 3, "at": "q = (1/11, 1/11, 0)", "equivalent_wavevectors": 4, "frequency_cm-1": 41, "speed_km_per_s": 5.2, "lifetime_ps": 86, "percent_of_heat": 1.6}, {"branch": 1, "at": "q = (1/11, 1/11, 1/5)", "equivalent_wavevectors": 8, "frequency_cm-1": 26, "speed_km_per_s": 2.6, "lifetime_ps": 180, "percent_of_heat": 1.6}], "heat_capacity_weighted_anharmonic_linewidth_percent_of_frequency": 0.99, "cubic_forces_at_classical_thermal_displacements_percent_of_harmonic": 24, "four_phonon_percent_of_heat_carrying_phonons_scattering": 27, "tunnelling_percent_of_conductivity": 1}, "structure": {"cell": {"a": 5.651, "c": 11.324}, "sites": [["Zn", "4a", 0, 0, 0], ["Sn", "4b", 0, 0, 0.5], ["P", "8d", 0.2283, 0.25, 0.125]], "relaxed_in": "r²SCAN", "starting_structure": "a calculated one from the Materials Project"}, "ground_state": {"method": "r²SCAN", "program": "dft", "energy_above_hull_meV_per_atom": 0, "magnetic_order": "none"}, "notes_on_the_results": {"notes": ["The conductivity would be 42% higher without four-phonon scattering, and 1% lower in the relaxation-time approximation.", "Our own correction for the longest sound waves, which phono3py's mesh samples poorly, gives 11% of the conductivity.", "A separate calculation of its harmonic spectrum, by frozen waves, found no imaginary mode at its own wavevectors."]}, "run_times": {"this_property": ["Drawing of randomly displaced supercells: 1 s on 4 vCPUs (AMD EPYC).", "r²SCAN single point, 54 runs: from 10 s (40 atoms, 9 k-points) to 26 s (40 atoms, 16 k-points) on 16 vCPUs, summing to 12 min.", "r²SCAN single point, 90 runs: from 11 s (24 atoms, 12 k-points) to 44 s (40 atoms, 6 k-points) on 4 vCPUs (AMD EPYC), summing to 35 min.", "r²SCAN DFPT permittivity and Born charges with their ground state, 2 runs (8 atoms): 1.8 min (147 k-points, 256-point k-mesh for the field's response in a reduced basis) and 11 min (600 k-points, 1,152-point k-mesh for the field's response in a reduced basis) on 16 vCPUs.", "phono3py and FourPhonon, phonon Boltzmann transport with three-phonon scattering and randomly sampled four-phonon processes, after a fit of force constants to given forces (8 atoms, 1,210 three-phonon q-points): 3.4 min on 16 vCPUs (Intel Xeon).", "Together these used 10 vCPU-hours."]}}